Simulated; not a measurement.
{"formula": "CdIr2F12", "space_group": "C2/c", "property": "Mössbauer parameters", "of": {"nucleus": "193Ir"}, "method": {"name": "r²SCAN", "program": "dft", "known_error": "These runs use the DFT code's usual PAW data, as the ground state did."}, "notes": ["The hyperfine field rests on the calculated magnetic order, leaves out its orbital and dipolar parts, which can be as large, and isn't given as a value. It has hardly been tested at this nucleus, and may be several times off.", "Spin–orbit coupling is left out, which can move the gradients at and beside Ir. In our tests it moved some heavy elements' by next to nothing, and Bi's in Bi₂Se₃ by over half.", "The gradients are those of the magnetic state, whose order, uneven filling of the orbitals or slight distortion can give a site a gradient or an asymmetry that the structure's symmetry forbids.", "The gradient at Ir depends on how its open d shell is filled, which spin–orbit coupling, left out here, can change. In our tests on four salts of Fe with nearly degenerate d orbitals, the splittings were mostly 1.6 to 3 times too large.", "The remaining notes are on the crystal's structure and ground state.", "The magnetic orders were compared without spin–orbit coupling, which is strong on Ir, and can change which is lowest.", "r²SCAN can choose the wrong magnetic order, or give one to a crystal that really has none."], "caution": "The crystal's structure or ground state is in some doubt; see the notes after the results.", "structure": {"cell": {"a": 11.071, "b": 9.213, "c": 9.454, "beta": 118.81}, "sites": [["Cd", "4e", 0, 0.2389, 0.25], ["Ir", "8f", 0.2504, 0.5002, 0.3526], ["F", "8f", 0.1244, 0.3656, 0.723], ["F", "8f", 0.1275, 0.4369, 0.4285], ["F", "8f", 0.1258, 0.1458, 0.5182], ["F", "8f", 0.1283, 0.0531, 0.2318], ["F", "8f", 0.1538, 0.3525, 0.191], ["F", "8f", 0.1519, 0.1332, 0.9816]], "relaxed_in": "r²SCAN", "starting_structure": "a guess, made by putting other elements into another crystal's structure, and relaxing or resizing it with learned potentials"}, "values": {"sites": {"Ir": {"isomer_shift_mm_per_s": -0.42, "quadrupole_splitting_mm_per_s": 5.86, "Vzz_1e21_V_per_m2": 36.9, "asymmetry": 0.42, "Vzz_axis": "towards a neighbouring F", "contact_hyperfine_field_T": null}}}, "ground_state": {"method": "r²SCAN", "program": "dft", "energy_above_hull_meV_per_atom": 0, "magnetic_order": "antiferromagnetic"}, "notes_on_the_results": {"notes": ["The parameters are for atoms at rest. Velocities are for the γ ray of 73 keV. The splitting has the sign of eQVzz, for the ground level's tabulated quadrupole moment Q of +751 mb (Stone, IAEA, INDC(NDS)-0833, 2021).", "At Ir the calculation gives a contact hyperfine field of size 85.3 T.", "By Löwdin's projections in the DFT code, Ir's d orbitals hold 6.39 electrons, and dxy + dx²−y² − (dxz + dyz)/2 − dz² is +0.57, with z along the axis of Vzz. These counts move charge from anions to cations, so they compare only between sites with like neighbours, and to about 0.03 electron. A positive imbalance makes Vzz more positive, but uneven p orbitals, which aren't counted, often outweigh it.", "The isomer shift is against Ir metal, from the density at the nucleus by a straight line that is fitted to the measured shifts of 7 sites. So few sites make the known error itself unsure, and five of them are complex ions, which we calculated in salts of our own choice.", "The remaining notes are on the crystal's structure and ground state.", "The crystal's relaxation moved far from the starting structure.", "Without a U, the gap in r²SCAN of a compound with moments on an open d shell can be several times too narrow.", "By the formula's charges, its Ir has four 5d electrons, and in an octahedron spin–orbit coupling usually leaves such an ion with no moment (J = 0). So the real crystal may well have no moments on Ir, and no order of them. In our tests K₂OsBr₆ and Ba₂YIrO₆ kept their moments even with the coupling, though both are really non-magnetic (Warzanowski et al., doi:10.1103/PhysRevB.108.125120, 2023; and Hammerath et al., arXiv:1707.06027, 2017)."]}, "run_times": {"this_property": ["r²SCAN single point with electric field gradients (30 atoms, 100 k-points, spin-polarised): 81 s on 16 vCPUs (Intel Xeon).", "r²SCAN single point (30 atoms, 100 k-points, spin-polarised): 2.3 min on 16 vCPUs (Intel Xeon).", "Together these used 58 vCPU-minutes."]}}